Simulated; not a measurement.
{"series": "Guests making the same hops into vacancies of amorphous Hf₄₁Si₁₁N₄₈, in which only the guest changes", "guest": "Sn", "host": "amorphous Hf₄₁Si₁₁N₄₈", "what": "One Sn atom on a site of Hf, hopping into a vacancy of that site's element beside it. A real glass needn't diffuse by vacancies, which can close up, above all when it's warm.", "method": "Plane-wave PAW DFT in our DFT code, in neutral cells at the host's own lattice, with a Gaussian smearing of 0.1 eV and no vibrational terms. r²SCAN relaxed the atoms to about 0.025 eV/Å, and ran climbing-image elastic bands to 0.06, at the one k-point (¼, ¼, ¼) and without the program's default test that a top has only one unstable direction. Its energies are single points with a search for lower electronic states, on a shifted 2×2×2 mesh, with a smooth cutoff centred on 510 eV, and are extrapolated to no smearing. PBEsol and RPBE have the same structures, scaled to the host's volume in that functional, with no relaxation or search of their own, so a very low barrier can come out negative. They start from r²SCAN's state, or for a foreign guest from V to Ni afresh, with a moment on it.", "search": "The learned potential PET-MAD-S 1.6 tried 24 random vacancies, each with up to three of its nearest like atoms. 21 stayed open at both ends of a hop with a barrier, and each took its easiest such hop. r²SCAN ran 12 of them for the host's own atom, and these are among those that it confirmed. So they aren't a fair sample of all its sites, and probably favour that atom over a guest. A guest starts from that atom's band. The potential also relaxed three bowed paths for it, and r²SCAN ran the lowest that went another way, if that was about as low. Other neighbours' hops, and the vacancy's way back round the guest, weren't tried.", "definitions": "The substitution energy is that of exchanging a host atom for the guest, with both elements as reservoirs. It and the binding count from any lower state to which the host relaxed once its atom was put back (host_settled_by_eV). A vacancy's formation energy is against its own element too. The binding is positive where the guest makes the vacancy cheaper to form. The barrier is the path's top over its start. The activation over the host's own atom is the guest's barrier, less that atom's on the same hop and less the binding. An element's reference is its crystal, relaxed in each functional: white (β) Sn; hexagonal close-packed Hf. A rate is (kT/h) exp(−barrier/kT), with that prefactor assumed, for a guest that is already at the start. It ignores the hop back, and so is no rate of diffusion. Neighbours lie within 0.45 Å of the sum of the two covalent radii. Charges and volumes are Bader's, and are null where the program warned of unstable basins at or beside the guest, and for Be, whose charges proved erratic. Moments are Hirshfeld's, and in a host that is otherwise no magnet a small one on the cell alone may be an artefact. atoms_near lists those within 3.6 Å of the guest, by their x, y and z from it in Å. band is at the one k-point, and gives each image's distance of the guest from its start in Å, and its energy in eV. Of the other bands, an unfinished one was usually stopped as too high, so its top is no saddle, and one to no well ends under 0.05 eV below its top. band's_warnings are the program's own codes. estimated_change_at_a_relaxed_volume_eV comes from the pressures and the bulk modulus, and isn't included in any value.", "lab_check": "This sort of host hasn't been checked. In metallic glasses, changes between guests in the main method's mean activation over the host's own atom missed those in measured activation energies of diffusion by 105% of their size.", "known_errors": "Sites differ, and one guest's barriers in one host scatter by a median 60% of their mean. A missed path leaves a barrier too high. Twice as many bowed paths from another seed moved 48 barriers by a mean of 0.000 eV (0.0% of their mean size). Going from the one k-point to the mesh moved 1309 barriers of voids and vacancies by a mean of 0.05 eV (5% of their mean size), and a 3×3×3 mesh then moved 16 voids' barriers by a mean of 0.02 eV (1% of their mean size). VASP's r²SCAN, on the same structures, differed from 23 barriers by a mean of 0.005 eV (0.5% of their mean size). The test of a top's order left 13 voids' barriers unchanged, 12 of them in metallic glasses. Three more, in trial cells of nitrides, gave no comparison, as the repeat found a lower start. No larger cell was tried.", "the_host": {"cells": "3 periodic cells with no surface, chosen from four or five for a low energy and no strong Bragg peak, though so small a cell can be partly ordered or demixed. Learned potentials quenched them from the melt (NEP89, under 1 GPa, at about 600 K/ps; PET-MAD-S 1.6 at about 300 K/ps), with springs to keep hot anions from pairing. The learned PET-MAD-S 1.6 annealed each briefly and kept whichever of 430 or more local disturbances, swaps of unlike atoms among them, lowered it, and r²SCAN relaxed it to about zero stress. Such a glass can still settle further, and a deposited film can be more porous, less pure or crystalline.", "atoms_in_a_cell": {"Hf": 46, "N": 54, "Si": 12}, "in_r²SCAN_without_spin": {"density_g_cm3": 9.89, "one_cell's_rough_bulk_modulus_GPa": 170, "states_at_the_Fermi_level_per_eV_and_atom": 0.15, "mean_Bader_charges_e": {"Hf": 2.19, "N": -1.85, "Si": -0.09}}}, "over_the_hops": {"on_Hf_sites": {"substitution_energy_eV": {"count": 4, "mean": {"PBEsol": 4.21, "RPBE": 3.93}, "r²SCAN's_range": [2.8], "r²SCAN's_standard_error": 0.6, "methods'_agreement_beyond_0.05_eV": {"on_each_member's_sign": {"agree": 4, "disagree": 0}, "on_each_pair's_order": {"agree": 6, "disagree": 0}}}, "binding_to_the_vacancy_eV": {"count": 4, "mean": {"PBEsol": 0.26, "RPBE": 0.15}, "r²SCAN's_range": [0.82], "r²SCAN's_standard_error": 0.25, "methods'_agreement_beyond_0.05_eV": {"on_each_member's_sign": {"agree": 4, "disagree": 0}, "on_each_pair's_order": {"agree": 6, "disagree": 0}}}, "barrier_eV": {"count": 4, "mean": {"r²SCAN": 0.73, "PBEsol": 0.67, "RPBE": 0.66}, "r²SCAN's_range": [0.28, 1.29], "r²SCAN's_standard_error": 0.21, "methods'_agreement_beyond_0.05_eV": {"on_each_member's_sign": {"agree": 4, "disagree": 0}, "on_each_pair's_order": {"agree": 6, "disagree": 0}}}, "activation_over_the_host's_own_atom_eV": {"count": 4, "mean": {"PBEsol": -1.36, "RPBE": -1.13}, "r²SCAN's_range": [-1.13], "r²SCAN's_standard_error": 0.04, "methods'_agreement_beyond_0.05_eV": {"on_each_member's_sign": {"agree": 4, "disagree": 0}, "on_each_pair's_order": {"agree": 3, "disagree": 1, "too_close_to_tell": 2}}}}}, "hops": [{"hop": 1, "cell": 1, "between_sites_of": "Hf", "doubts": ["Some of these results are doubtful; see the notes after them."], "barrier_eV": {"r²SCAN": 0.72, "PBEsol": 0.67, "RPBE": 0.83}, "end_over_start_eV": {"r²SCAN": 0.69, "PBEsol": 0.59, "RPBE": 0.8}, "substitution_energy_eV": {"r²SCAN": 4.92, "PBEsol": 4.83, "RPBE": 4.45}, "binding_to_the_vacancy_eV": {"r²SCAN": 0.82, "PBEsol": 0.87, "RPBE": 0.82}, "activation_over_the_host's_own_atom_eV": {"r²SCAN": -1.29, "PBEsol": -1.38, "RPBE": -1.13}, "barrier_of_the_host's_own_atom_eV": {"r²SCAN": 1.19, "PBEsol": 1.19, "RPBE": 1.15}, "vacancy's_formation_energy_with_no_guest_eV": {"r²SCAN": 2.81, "PBEsol": 3.36, "RPBE": 2.31}, "log10_of_the_hop's_rate_per_s": {"100 °C": {"r²SCAN": 3.1, "PBEsol": 3.8, "RPBE": 1.7, "spread": 2.1}, "400 °C": {"r²SCAN": 7.7, "PBEsol": 8.1, "RPBE": 6.9, "spread": 1.2}}, "in_r²SCAN": {"with_no_vacancy": {"distance_from_the_site_Å": 0.3, "neighbours": {"Hf": {"count": 7, "shortest_Å": 2.95, "mean_Å": 3.27}, "N": {"count": 2, "shortest_Å": 2.19, "mean_Å": 2.22}, "Si": {"count": 1, "shortest_Å": 2.58, "mean_Å": 2.58}}, "charge_e": 0.95, "volume_Å³": 16.8, "moment_μB": 0.0}, "at_the_start": {"neighbours": {"Hf": {"count": 2, "shortest_Å": 3.32, "mean_Å": 3.43}, "N": {"count": 2, "shortest_Å": 2.2, "mean_Å": 2.28}, "Si": {"count": 1, "shortest_Å": 2.8, "mean_Å": 2.8}}, "charge_e": 1.13, "volume_Å³": 19.4, "moment_μB": 0.0, "atoms_near": "N 0.99 -1.81 -0.76; N -0.92 0.97 -1.96; N 0.54 -0.91 2.44; Si -2.51 -1.23 0.10; N -1.51 1.54 1.91; N 3.00 -0.01 0.27; N 0.11 3.02 -0.15; Si -1.09 2.55 -1.33; Si 0.32 -3.05 0.30; Hf 2.43 0.25 2.25; Hf -0.51 0.53 3.46; Hf 0.16 -2.60 -2.48"}, "at_the_top": {"neighbours": {"Hf": {"count": 5, "shortest_Å": 3.03, "mean_Å": 3.26}, "N": {"count": 3, "shortest_Å": 2.11, "mean_Å": 2.26}}, "charge_e": 1.22, "volume_Å³": 19.6, "moment_μB": 0.0}, "moving_most_across_the_top": "N, 7.0 Å from the guest", "at_the_end": {"neighbours": {"Hf": {"count": 5, "shortest_Å": 3.02, "mean_Å": 3.27}, "N": {"count": 3, "shortest_Å": 2.11, "mean_Å": 2.25}}, "charge_e": 1.21, "volume_Å³": 19.8, "moment_μB": 0.0}, "jump_Å": 1.97, "neighbours_left_behind": 4, "other_atoms_that_moved_over_1_Å": [], "band": [[0.0, 0.0], [0.3, 0.13], [0.8, 0.38], [1.2, 0.58], [1.5, 0.72], [1.9, 0.7], [1.9, 0.73], [2.0, 0.69]], "moved_with_spin": false, "rise_in_the_cell's_pressure_from_start_to_top_GPa": 0.04, "estimated_change_at_a_relaxed_volume_eV": {"barrier": 0.0}}, "notes_on_the_results": {"doubts": ["The motion across the top is chiefly that of other atoms, so the barrier of the hopping atom's own step may differ.", "The end lies under 0.05 eV below the top, on the band or in the single points, so the guest may fall straight back.", "At the end, a host atom lies over 1 Å from its place in the hop of the host's own atom."]}}, {"hop": 2, "cell": 1, "between_sites_of": "Hf", "doubts": ["Some of these results are doubtful; see the notes after them."], "barrier_eV": {"r²SCAN": 0.28, "PBEsol": 0.23, "RPBE": 0.26}, "end_over_start_eV": {"r²SCAN": 0.11, "PBEsol": 0.07, "RPBE": 0.13}, "substitution_energy_eV": {"r²SCAN": 2.8, "PBEsol": 2.93, "RPBE": 2.68}, "binding_to_the_vacancy_eV": {"r²SCAN": 0.23, "PBEsol": 0.24, "RPBE": 0.3}, "activation_over_the_host's_own_atom_eV": {"r²SCAN": -1.3, "PBEsol": -1.37, "RPBE": -1.4}, "barrier_of_the_host's_own_atom_eV": {"r²SCAN": 1.35, "PBEsol": 1.35, "RPBE": 1.36}, "vacancy's_formation_energy_with_no_guest_eV": {"r²SCAN": 2.23, "PBEsol": 2.63, "RPBE": 1.91}, "log10_of_the_hop's_rate_per_s": {"100 °C": {"r²SCAN": 9.1, "PBEsol": 9.8, "RPBE": 9.3, "spread": 0.7}, "400 °C": {"r²SCAN": 11.1, "PBEsol": 11.4, "RPBE": 11.2, "spread": 0.3}}, "in_r²SCAN": {"with_no_vacancy": {"distance_from_the_site_Å": 0.5, "neighbours": {"Hf": {"count": 8, "shortest_Å": 3.05, "mean_Å": 3.28}, "N": {"count": 2, "shortest_Å": 2.24, "mean_Å": 2.27}, "Si": {"count": 1, "shortest_Å": 2.72, "mean_Å": 2.72}}, "charge_e": 0.54, "volume_Å³": 22.2, "moment_μB": 0.0}, "at_the_start": {"neighbours": {"Hf": {"count": 7, "shortest_Å": 3.06, "mean_Å": 3.31}, "N": {"count": 2, "shortest_Å": 2.21, "mean_Å": 2.28}, "Si": {"count": 1, "shortest_Å": 2.81, "mean_Å": 2.81}}, "charge_e": 0.68, "volume_Å³": 23.8, "moment_μB": 0.0}, "at_the_top": {"neighbours": {"Hf": {"count": 3, "shortest_Å": 2.98, "mean_Å": 3.01}, "N": {"count": 1, "shortest_Å": 2.22, "mean_Å": 2.22}}, "charge_e": 0.52, "volume_Å³": 24.9, "moment_μB": 0.0, "atoms_near": "N 2.19 0.14 -0.36; N -0.73 -0.88 2.44; Hf 2.04 -1.98 -0.88; Hf 1.77 2.41 0.12; N -2.92 -0.52 -0.62; Hf -2.56 -0.50 1.57; N 1.50 -2.55 1.23; Si 0.74 -1.05 -2.96; N 0.81 2.52 -1.97; N -1.84 1.40 -2.45; Si -1.96 2.65 0.94; Si 1.06 1.66 3.01"}, "moving_most_across_the_top": "the guest", "at_the_end": {"neighbours": {"Hf": {"count": 3, "shortest_Å": 2.89, "mean_Å": 2.99}, "N": {"count": 2, "shortest_Å": 2.33, "mean_Å": 2.34}}, "charge_e": 0.49, "volume_Å³": 25.3, "moment_μB": 0.0}, "jump_Å": 1.44, "neighbours_left_behind": 7, "other_atoms_that_moved_over_1_Å": [], "band": [[0.0, 0.0], [0.0, 0.01], [0.0, 0.02], [0.0, 0.09], [0.1, 0.1], [0.2, 0.15], [0.4, 0.17], [0.7], [1.0, 0.26], [1.3, 0.2], [1.4, 0.13]], "moved_with_spin": false, "rise_in_the_cell's_pressure_from_start_to_top_GPa": -0.3, "estimated_change_at_a_relaxed_volume_eV": {"barrier": 0.01}}, "notes_on_the_results": {"doubts": ["At the end, the guest lies over 1 Å from its place in the hop of the host's own atom."]}}, {"hop": 3, "cell": 2, "between_sites_of": "Hf", "barrier_eV": {"r²SCAN": 1.29, "PBEsol": 1.23, "RPBE": 1.06}, "end_over_start_eV": {"PBEsol": 0.43, "RPBE": 0.63}, "substitution_energy_eV": {"r²SCAN": 3.87, "PBEsol": 3.74, "RPBE": 3.41}, "binding_to_the_vacancy_eV": {"PBEsol": -0.27, "RPBE": -0.6}, "activation_over_the_host's_own_atom_eV": {"r²SCAN": -1.13, "PBEsol": -1.23, "RPBE": -0.88}, "barrier_of_the_host's_own_atom_eV": {"r²SCAN": 2.84, "PBEsol": 2.73, "RPBE": 2.54}, "log10_of_the_hop's_rate_per_s": {"100 °C": {"r²SCAN": -4.6, "PBEsol": -3.7, "RPBE": -1.4, "spread": 3.2}, "400 °C": {"r²SCAN": 3.5, "PBEsol": 3.9, "RPBE": 5.2, "spread": 1.7}}, "in_r²SCAN": {"with_no_vacancy": {"distance_from_the_site_Å": 0.7, "neighbours": {"Hf": {"count": 5, "shortest_Å": 3.06, "mean_Å": 3.27}, "N": {"count": 2, "shortest_Å": 2.17, "mean_Å": 2.19}, "Si": {"count": 2, "shortest_Å": 2.71, "mean_Å": 2.75}}, "charge_e": 0.94, "volume_Å³": 19.2, "moment_μB": 0.0}, "at_the_start": {"neighbours": {"Hf": {"count": 5, "shortest_Å": 3.2, "mean_Å": 3.38}, "N": {"count": 3, "shortest_Å": 2.06, "mean_Å": 2.12}, "Si": {"count": 1, "shortest_Å": 2.64, "mean_Å": 2.64}}, "charge_e": 1.54, "volume_Å³": 16.6, "moment_μB": 0.0, "cell's_moment_μB": 0.3}, "at_the_top": {"neighbours": {"Hf": {"count": 3, "shortest_Å": 2.86, "mean_Å": 3.16}, "N": {"count": 2, "shortest_Å": 1.97, "mean_Å": 2.03}, "Si": {"count": 1, "shortest_Å": 2.61, "mean_Å": 2.61}}, "charge_e": 1.33, "volume_Å³": 19.8, "moment_μB": 0.0, "atoms_near": "N -1.51 -1.21 0.36; N 0.87 0.10 -1.89; Si 2.10 0.50 1.47; N 0.61 2.67 -0.39; Hf 2.17 1.49 -1.10; Hf -1.84 -1.06 2.36; N -2.42 2.15 0.51; Hf 0.41 0.95 3.31"}, "moving_most_across_the_top": "the guest", "at_the_end": {"neighbours": {"Hf": {"count": 6, "shortest_Å": 3.09, "mean_Å": 3.39}, "N": {"count": 5, "shortest_Å": 2.04, "mean_Å": 2.21}}, "charge_e": 2.01, "volume_Å³": 13.7, "moment_μB": 0.0}, "jump_Å": 2.88, "neighbours_left_behind": 5, "other_atoms_that_moved_over_1_Å": [], "band": [[0.0, 0.0], [0.1, -0.03], [0.2, 0.16], [0.9, 0.96], [1.7, 1.21], [2.4, 1.01], [2.7, 0.8], [2.9, 0.76], [2.9, 0.51]], "band's_warnings": ["neb_end_point"], "moved_with_spin": false, "rise_in_the_cell's_pressure_from_start_to_top_GPa": 0.74, "estimated_change_at_a_relaxed_volume_eV": {"barrier": -0.06}}}, {"hop": 4, "cell": 3, "between_sites_of": "Hf", "barrier_eV": {"r²SCAN": 0.64, "PBEsol": 0.55, "RPBE": 0.51}, "end_over_start_eV": {"r²SCAN": -0.61, "PBEsol": -0.49, "RPBE": -0.84}, "binding_to_the_vacancy_eV": {"PBEsol": 0.18, "RPBE": 0.09}, "activation_over_the_host's_own_atom_eV": {"PBEsol": -1.46, "RPBE": -1.14}, "barrier_of_the_host's_own_atom_eV": {"r²SCAN": 1.84, "PBEsol": 1.82, "RPBE": 1.55}, "vacancy's_formation_energy_with_no_guest_eV": {"r²SCAN": 2.15, "PBEsol": 2.54, "RPBE": 1.77}, "log10_of_the_hop's_rate_per_s": {"100 °C": {"r²SCAN": 4.3, "PBEsol": 5.5, "RPBE": 6.1, "spread": 1.8}, "400 °C": {"r²SCAN": 8.4, "PBEsol": 9.1, "RPBE": 9.4, "spread": 1.0}}, "in_r²SCAN": {"with_no_vacancy": {"distance_from_the_site_Å": 0.2, "neighbours": {"Hf": {"count": 10, "shortest_Å": 3.12, "mean_Å": 3.29}, "N": {"count": 5, "shortest_Å": 2.05, "mean_Å": 2.19}}, "charge_e": 1.96, "volume_Å³": 12.4, "moment_μB": 0.0}, "at_the_start": {"neighbours": {"Hf": {"count": 5, "shortest_Å": 2.94, "mean_Å": 3.15}, "N": {"count": 6, "shortest_Å": 2.12, "mean_Å": 2.25}}, "charge_e": 2.1, "volume_Å³": 12.3, "moment_μB": 0.0, "atoms_near": "N 0.39 0.72 -1.95; N 0.75 -1.84 -0.85; N -2.09 0.42 -0.48; N 1.86 -0.20 1.14; N -0.10 1.69 1.60; N -0.63 -1.48 1.97; Hf 0.63 0.03 2.88; Hf -2.04 2.13 0.98; Hf 2.05 -0.69 -2.25; Hf 2.20 -2.27 0.64; N -1.87 -2.64 -0.58; Hf -1.75 0.83 -2.73"}, "at_the_top": {"neighbours": {"Hf": {"count": 6, "shortest_Å": 3.05, "mean_Å": 3.25}, "N": {"count": 4, "shortest_Å": 2.06, "mean_Å": 2.18}}, "charge_e": 1.83, "volume_Å³": 15.2, "moment_μB": 0.0, "cell's_moment_μB": 0.1, "atoms_near": "N 0.00 -0.12 -2.06; N -0.55 0.90 1.78; N 1.43 -0.94 1.22; N -2.44 -0.28 -0.41; N 0.41 -2.69 -0.86; Hf -2.53 1.30 1.10; Hf 0.17 -0.85 2.98; Hf 1.64 -1.54 -2.21; Si 0.87 3.00 -0.52; Hf 1.20 1.59 -2.57; Hf -2.18 0.02 -2.62; N -1.02 -2.42 2.24; Hf 1.70 -3.03 0.66"}, "moving_most_across_the_top": "the guest", "at_the_end": {"neighbours": {"Hf": {"count": 5, "shortest_Å": 2.94, "mean_Å": 3.27}, "N": {"count": 3, "shortest_Å": 2.06, "mean_Å": 2.2}, "Si": {"count": 1, "shortest_Å": 2.84, "mean_Å": 2.84}}, "charge_e": 1.14, "volume_Å³": 20.3, "moment_μB": 0.0}, "jump_Å": 2.15, "neighbours_left_behind": 5, "other_atoms_that_moved_over_1_Å": [], "band": [[0.0, 0.0], [0.2, 0.11], [0.5, 0.37], [0.9, 0.64], [1.3, 0.36], [1.6], [1.9, -0.54], [2.1, -0.65]], "moved_with_spin": false, "rise_in_the_cell's_pressure_from_start_to_top_GPa": 0.09, "estimated_change_at_a_relaxed_volume_eV": {"barrier": 0.0}}}], "run_times": ["r²SCAN relaxations and elastic bands in our DFT code, for a hop into a vacancy, 3 runs (111 atoms): 30 to 61 s each on one H200.", "searches for lower electronic states, and single points in r²SCAN, PBEsol and RPBE, in our DFT code, 4 runs (111 atoms): 88 to 155 s each on one H200.", "a search for paths on the learned potential PET-MAD-S 1.6, 4 runs (111 atoms): 628 to 829 s each on 4 vCPUs (AMD EPYC).", "r²SCAN relaxations and elastic bands in our DFT code, for a hop into a vacancy, 5 runs (111 atoms): 30 to 57 s each on one H100.", "searches for lower electronic states, and single points in r²SCAN, PBEsol and RPBE, in our DFT code, 11 runs (111 to 112 atoms): 38 to 216 s each on one H100.", "r²SCAN relaxations in our DFT code, of a guest on the host's site, 4 runs (112 atoms): 168 to 335 s each on 8 vCPUs (AMD EPYC).", "r²SCAN relaxation of an element's crystal in our DFT code, 2 runs (2 atoms): 15 to 33 s each on 8 vCPUs (AMD EPYC).", "PBEsol relaxation of an element's crystal in our DFT code, 2 runs (2 atoms): 10 to 26 s each on 8 vCPUs (AMD EPYC).", "RPBE relaxation of an element's crystal in our DFT code, 2 runs (2 atoms): 11 to 28 s each on 8 vCPUs (AMD EPYC)."]}